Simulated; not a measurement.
{"formula": "Fe2SnSb2", "space_group": "C2/c", "property": "magnetic ground state among collinear orders", "method": {"name": "r²SCAN", "program": "dft", "known_error": "On metals of V to Ni other than oxides and halides in our tests, it told rightly whether a magnet has a net moment or is an antiferromagnet in 82 of 96, made strong magnets' net moments 14% too large on average, and gave moments to 13 of 22 that have no magnetic order. Its competing phases and elements may have used any of our builds. Put on one zero, their energies agreed within 0.13 meV per atom in nine of ten, but about one magnetic run in fifty ended in another state."}, "notes": ["The moments are spins alone, and a site's is that within a sphere whose radius is about 0.4 of its atom's shortest bond.", "The values with spin–orbit coupling rest on a further run, with no atom moved and the spins started along c. All the others leave it out.", "r²SCAN puts the magnetic metals Cr, Fe and Co too low in energy beside many of their compounds, so one that has been made can seem unstable, most of all where that element is among its competing phases.", "Plain r²SCAN's moments in the antiferromagnetic metals that we tested were about right where the measured ones are large, but 1 to 2 μB too high where those are about 2 μB or less. Plain r²SCAN also gives moments, small or large, to many metals that have no magnetic order."], "caution": "Some of these results are doubtful; see the notes after them.", "values": {"magnetic_order": "antiferromagnetic", "kind_of_order_is_decided_in_this_method": true, "net_moment_μB_per_formula_unit": 0.0, "site_moments_μB": {"Fe": [2.5, -2.5]}, "with_spin_orbit": {"sizes_of_spin_moments_μB": {"Fe": 2.49}}, "without_it_on_the_same_k_points": {"sizes_of_spin_moments_μB": {"Fe": 2.49}}, "list_of_orders": [{"order": "spins opposed in none of the Fe–Fe pairs at 2.46 Å, none at 3.66 Å and all of the other Fe–Fe pairs at 3.96 Å", "energy_meV_per_magnetic_atom": -49}, {"order": "the ground state's order (spins opposed in none of the Fe–Fe pairs at 2.46 Å, all at 3.66 Å and all of the other Fe–Fe pairs at 3.96 Å)", "energy_meV_per_magnetic_atom": -47}, {"order": "spins opposed in none of the Fe–Fe pairs at 2.46 Å, half at 3.66 Å and none of the other Fe–Fe pairs at 3.96 Å", "energy_meV_per_magnetic_atom": -47}, {"order": "parallel spins", "energy_meV_per_magnetic_atom": 0}, {"order": "spins opposed in all of the Fe–Fe pairs at 2.46 Å, none at 3.66 Å and none of the other Fe–Fe pairs at 3.96 Å", "energy_meV_per_magnetic_atom": 73}]}, "structure": {"cell": {"a": 11.45, "b": 6.902, "c": 6.56, "beta": 125.78}, "sites": [["Fe", "8f", 0.0794, 0.2431, 0.4798], ["Sn", "4e", 0, 0.5947, 0.25], ["Sb", "8f", 0.1742, 0.0828, 0.236]], "relaxed_in": "r²SCAN", "starting_structure": "a calculated one from the Alexandria database"}, "ground_state": {"method": "r²SCAN", "program": "dft", "energy_above_hull_meV_per_atom": 175}, "notes_on_the_results": {"notes": ["By their coarse meshes of k-points, the list's energies can be several meV off.", "Spins are parallel out to 2.45 Å, and opposed in all of the Fe–Fe pairs at 3.76 Å and in all at 3.90 Å.", "This is the lowest state found from 16 collinear starts. The list's distances and energies, per Fe, are from rougher runs with fewer k-points, on the structure relaxed from parallel spins. With the two compared states relaxed and with the full k-points, this state lies 55 meV per Fe below parallel spins. The order that is lowest in the list ends 0.3 meV per Fe above this one. The list leaves out further states, from −11.7 up."]}}